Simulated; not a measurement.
{"formula": "Sn0.37Hf0.63Se2", "space_group": "P-3m1", "property": "random alloy", "of": {"alloy": "Sn1-xHfxSe2", "x": 0.63}, "method": {"name": "r²SCAN+rVV10 on a special quasirandom cell of 81 atoms, at 0 K and without the entropy of mixing; the gap is HSE06's without spin–orbit coupling, self-consistent on one k-point, plus what a dense mesh adds in the end members, and with degenerate band edges averaged", "program": "The DFT code, and icet 4.0 for the arrangement"}, "notes": ["The distances are means over each shared site's 6 nearest atoms.", "The formation energy is relative to hcp Hf, grey Sn and trigonal Se.", "Our list of phases has no other structure of this formula, so none was compared."], "structure": {"cell": {"a": 3.788, "c": 6.254}, "sites": [[{"Sn": 0.37, "Hf": 0.63}, "1a", 0, 0, 0], ["Se", "2d", "1/3", "2/3", 0.2504]], "relaxed_in": "r²SCAN+rVV10", "starting_structure": "one between the relaxed SnSe2 and HfSe2, both begun in the structure of SnSe2, which is a measured one from the Crystallography Open Database"}, "values": {"band_gap_eV": 0.86, "band_gap_with_spin_orbit_eV": 0.75, "gap_type": null, "bowing_at_this_x_eV": null, "end_members_gaps_in_this_structure_eV": {"SnSe2": 1.3, "HfSe2": 1.16}, "mixing_energy_meV_per_atom": 39.4, "interaction_parameter_eV_per_shared_site": 0.507, "formation_energy_eV_per_atom": -1.098, "density_g_per_cm3": 6.72, "volume_Å3_per_atom": 25.9, "volume_above_vegards_law_percent": 1.1, "mean_nearest_neighbour_distances_Å": {"Sn–Se": 2.71, "Hf–Se": 2.68}}, "ground_state": {"method": "r²SCAN+rVV10", "program": "dft", "energy_above_hull_meV_per_atom": 39}, "notes_on_the_results": {"notes": ["The conduction bottom has only 25% of its weight at L, unlike an end member's, so the gap counts as neither direct nor indirect. It may be narrower in a larger cell.", "The gap with spin–orbit coupling is HSE06's, less the 0.11 eV that the coupling takes from r²SCAN+rVV10's gap in this cell.", "The bowing has no value, since a band edge is unlike the end members'. Taken as they stand, the gaps would give 1.88 eV.", "That figure is of the gap from Γ to L, which is 1.54 eV in SnSe2 and 1.16 in HfSe2.", "The structure is the supercell's average, in SnSe2's symmetry, and the atoms lie up to 0.13 Å from its sites. A learned potential took the relaxation's first steps, and DFT finished it."], "on_the_method": {"known_error": "In our tests on 27 semiconductors to which it gave under 1 eV, HSE06 missed the measured gap by 0.2 eV on average."}}, "run_times": {"this_property": ["r²SCAN+rVV10 single point, 8 runs (3 atoms): from 3 s (196 k-points) to 8 s (216 k-points) on 4 vCPUs, summing to 47 s.", "r²SCAN+rVV10 relaxation, 6 runs (3 atoms): from 6 s (144 k-points, 6 steps) to 11 s (288 k-points, 7 steps) on 4 vCPUs, summing to 47 s.", "r²SCAN+rVV10 relaxation (81 atoms, 2×2×2 k-mesh, 6 steps): 3.3 min on 16 vCPUs (AMD EPYC).", "r²SCAN+rVV10 single point with band energies, 8 runs (3 atoms): from 4 s (320 k-points, bands at 36 k-points) to 10 s (320 k-points, bands at 207 k-points) on 4 vCPUs, summing to 46 s.", "r²SCAN+rVV10 single point with band energies (81 atoms, 1 k-point, bands at 14 k-points): 2.1 min on 16 vCPUs (AMD EPYC).", "r²SCAN+rVV10+SOC single point with band energies, 3 runs (3 atoms): from 6 s (196 k-points, bands at 13 k-points) to 9 s (27 k-points, bands at 6 k-points) on 4 vCPUs, summing to 23 s.", "r²SCAN+rVV10+SOC single point with band energies (81 atoms, 1 k-point, bands at 2 k-points): 2.6 min on 16 vCPUs (AMD EPYC).", "The learned potential PET-MAD, first guess at the structure, which DFT may not use (3 atoms): 12 s on 4 vCPUs (AMD EPYC).", "The learned potential PET-MAD, relaxations of the shaken end members, with the choice of their supercell (81 atoms): 80 s on 4 vCPUs (AMD EPYC).", "HSE06 single point with band energies, 4 runs (3 atoms, bands at 6 k-points): from 11 s (27 k-points) to 14 s (240 k-points) on 16 vCPUs (AMD EPYC), summing to 49 s.", "icet and the learned potential PET-MAD, search for a special quasirandom structure, and its relaxation to start DFT from (81 atoms): 1.7 min on 4 vCPUs (AMD EPYC).", "HSE06 single point with unfolded bands (81 atoms, 1 k-point, bands at 6 k-points): 58 min on 32 vCPUs (AMD EPYC).", "Together these used 34 vCPU-hours.", "Of these, the runs added for a random alloy's supercell (methods run: r²SCAN+rVV10, a learned potential, HSE06, r²SCAN+rVV10+SOC) used 34 vCPU-hours.", "A calculation may also rest on runs that weren't added for it.", "Its runs, timed or not, include those on its pure end members."]}}